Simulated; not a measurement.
{"formula": "LaNi", "space_group": "Cmcm", "property": "relaxed structure and ground state", "method": {"name": "PBE+D3", "program": "dft", "in_general": "The crystal is relaxed with density functional theory in a plane-wave PAW code, using PBE+D3, with spin. That is PBE, a GGA functional, with the D3(BJ) correction for dispersion forces. DFT starts from a learned potential's guess (PET-MAD or PET-OMat) where that lies near the starting structure, and from the starting structure too where the guess goes far. A few collinear magnetic orders are tried wherever a moment survives, and the relaxation keeps the starting symmetry unless such an order lowers it. All this is at 0 K, for perfectly ordered crystals, without zero-point energy, spin–orbit coupling or a Hubbard U."}, "values": {"volume_Å3_per_atom": 21.88, "density_g_per_cm3": 7.5, "formation_energy_eV_per_atom": -0.299, "band_gap_eV": 0.0, "magnetic_order": "none"}, "structure": {"cell": {"a": 3.796, "b": 10.625, "c": 4.339}, "sites": [["La", "4c", 0, 0.136, 0.25], ["Ni", "4c", 0, 0.4227, 0.25]], "relaxed_in": "PBE+D3", "starting_structure": "a calculated one from the Materials Project", "before_relaxation": {"space_group": "Cmcm", "cell": {"a": 3.81, "b": 10.904, "c": 4.363}, "sites": [["La", "4c", 0, 0.1335, 0.25], ["Ni", "4c", 0, 0.4272, 0.25]]}}, "notes_on_the_results": {"notes": ["Relaxed LaNi: space group Cmcm, 4 atoms in the primitive cell, 21.88 Å³ per atom, 7.50 g/cm³", "Neighbours: La has 7 Ni (4 at 2.95, 2 at 2.96 and 1 at 3.05 Å) and 8 La (2 at 3.61, 4 at 3.77 and 2 at 3.80 Å). Ni has 2 Ni at 2.72 Å and 7 La (4 at 2.95, 2 at 2.96 and 1 at 3.05 Å).", "Formation energy: −0.299 eV per atom, from double hcp La (space group P6_3/mmc) and ferromagnetic fcc Ni (space group Fm-3m).", "Magnetism: no moments. No lower state came from starting with parallel or opposed spins.", "Band gap (PBE+D3): none, so it is a metal. The density of states at the Fermi level, averaged over about 0.1 eV, is 0.78 per eV per atom."]}, "run_times": {"this_calculation": ["PBE+D3 single point, 11 runs: from 5 s (4 atoms, 120 k-points, spin-polarised) to 21 s (8 atoms, 192 k-points, spin-polarised, light settings) on 4 vCPUs, summing to 2.1 min.", "PBE+D3 relaxation (4 atoms, 400 k-points, 6 steps): 15 s on 4 vCPUs (AMD EPYC).", "PBE+D3 relaxation (4 atoms, 2,700 k-points, 7 steps): 36 s on 16 vCPUs (Intel Xeon).", "PBE+D3 single point with band energies (4 atoms, 540 k-points, bands at 418 k-points): 10 s on 4 vCPUs (AMD EPYC).", "s-dftd3, D3 dispersion energies at several volumes (4 atoms): 1 s on 4 vCPUs (AMD EPYC).", "Together these used 20 vCPU-minutes."]}}